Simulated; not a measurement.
{"formula": "Cs2OsI2Cl4", "space_group": "I4/mmm", "property": "Mössbauer parameters", "of": {"nucleus": "189Os"}, "method": {"name": "r²SCAN+rVV10", "program": "dft", "known_error": "These runs use the DFT code's usual PAW data, as the ground state did."}, "notes": ["The parameters are for atoms at rest. Velocities are for the γ ray of 36.2 keV. The coupling is eQVzz, for the ground level's tabulated quadrupole moment Q of +860 mb (Stone, IAEA, INDC(NDS)-0833, 2021).", "The hyperfine field rests on the calculated magnetic order, leaves out its orbital and dipolar parts, which can be as large, and isn't given as a value. It has hardly been tested at this nucleus, and may be several times off.", "The isomer shift is against a source of ¹⁸⁹Ir, from the density at the nucleus by a straight line that is fitted to the measured shifts of 5 sites. So few sites, none of them in an alloy, make the known error itself unsure, and three of them are complex ions, which we calculated in salts of our own choice. We haven't compared this nucleus's calculated couplings with measured ones.", "Spin–orbit coupling is left out, which can move the gradients at and beside Os and I. In our tests it moved some heavy elements' by next to nothing, and Bi's in Bi₂Se₃ by over half.", "The gradients are those of the magnetic state, whose order, uneven filling of the orbitals or slight distortion can give a site a gradient or an asymmetry that the structure's symmetry forbids.", "The gradient at Os depends on how its open d shell is filled, which spin–orbit coupling, left out here, can change. In our tests on four salts of Fe with nearly degenerate d orbitals, the splittings were mostly 1.6 to 3 times too large.", "The remaining notes are on the crystal's structure and ground state.", "Without a U, the gap in r²SCAN+rVV10 of a compound with moments on an open d shell can be several times too narrow.", "The magnetic orders were compared without spin–orbit coupling, which is strong on Os, and can change which is lowest.", "r²SCAN+rVV10 can choose the wrong magnetic order, or give one to a crystal that really has none."], "caution": "The crystal's structure or ground state is in some doubt; see the notes after the results.", "structure": {"cell": {"a": 7.795, "c": 9.714}, "sites": [["Cs", "4d", 0, 0.5, 0.25], ["Os", "2a", 0, 0, 0], ["I", "4e", 0, 0, 0.2785], ["Cl", "8h", 0.2126, 0.2126, 0]], "relaxed_in": "r²SCAN+rVV10", "starting_structure": "a calculated one from the Alexandria database"}, "values": {"sites": {"Os": {"isomer_shift_mm_per_s": 0.95, "quadrupole_coupling_mm_per_s": 24.02, "Vzz_1e21_V_per_m2": 33.7, "asymmetry": 0.17, "Vzz_axis": "at right angles to c", "contact_hyperfine_field_T": null}}}, "ground_state": {"method": "r²SCAN+rVV10", "program": "dft", "energy_above_hull_meV_per_atom": 28, "magnetic_order": "antiferromagnetic", "kind_of_order_is_decided_in_this_method": false}, "notes_on_the_results": {"notes": ["At Os the calculation gives a contact hyperfine field of size 48.1 T.", "The remaining notes are on the crystal's structure and ground state.", "The magnetic order is undecided, since the lowest states are too close to rank with confidence. The spins lie 7.3 Å or more apart and hardly couple, so they would be paramagnetic at all but the lowest temperatures.", "A distortion to a lower symmetry strains the crystal by up to 0.3%, which is averaged out in the structure that is given.", "By the formula's charges, its Os has four 5d electrons, and in an octahedron spin–orbit coupling usually leaves such an ion with no moment (J = 0). So the real crystal may well have no moments on Os, and no order of them. In our tests K₂OsBr₆ and Ba₂YIrO₆ kept their moments even with the coupling, though both are really non-magnetic (Warzanowski et al., doi:10.1103/PhysRevB.108.125120, 2023; and Hammerath et al., arXiv:1707.06027, 2017)."]}, "run_times": {"this_property": ["r²SCAN+rVV10 single point with electric field gradients (18 atoms, 72 k-points, spin-polarised): 51 s on 16 vCPUs (Intel Xeon)."]}}